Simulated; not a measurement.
{"formula": "La3Al2Ge3", "space_group": "Cmcm", "property": "Bader charges", "method": {"name": "r²SCAN, with Bader's analysis of the density", "program": "our DFT code", "known_error": "In our tests on over 100 crystals, our DFT code's and VASP's mean charges of an element differed by 0.01 e in the median, and by about 0.3 e at most, in perchlorates, where our DFT code's match a calculation with all the electrons."}, "notes": ["Sites are numbered by element in the order of the structure's list, and are given only where an element's atoms differ by 0.05 e or more.", "A Bader charge is not an oxidation state: in a salt it's usually smaller, and in an alloy it also counts how the atoms share the space.", "Our own script averages the atoms' charges, and gives any maximum of the density on a bond between two like atoms of a non-metal or metalloid to those atoms.", "Electrons between the atoms, as in an electride, count as an atom's unless the density has a maximum there."], "caution": "The crystal's structure or ground state is in some doubt; see the notes after the results.", "values": {"mean_charges_e": {"La": 1.24, "Al": 0.98, "Ge": -1.89}, "charges_of_unlike_sites_e": {"La1": 1.15, "La2": 1.28, "Ge1": -1.83, "Ge2": -1.92}, "mean_basin_volumes_Å3": {"La": 24.6, "Al": 13.6, "Ge": 30.4}}, "structure": {"cell": {"a": 4.307, "b": 11.826, "c": 15.11}, "sites": [["La", "4c", 0, 0.1466, 0.25], ["La", "8f", 0, 0.4383, 0.111], ["Al", "8f", 0, 0.2722, 0.5991], ["Ge", "4c", 0, 0.8556, 0.25], ["Ge", "8f", 0, 0.1313, 0.0442]], "relaxed_in": "r²SCAN", "starting_structure": "a calculated one from the Alexandria database"}, "ground_state": {"method": "r²SCAN", "program": "our DFT code", "energy_above_hull_meV_per_atom": 94, "magnetic_order": "ferromagnetic", "kind_of_order_is_decided_in_this_method": false}, "notes_on_the_results": {"notes": ["The remaining notes are on the crystal's structure and ground state.", "The magnetic order is undecided, since the lowest states are too close to rank with confidence. DFT often gives a metal weak moments that the real one lacks, so this one's may not be real."]}, "run_times": {"this_property": ["Our DFT code, r²SCAN single point with Bader charges (16 atoms, 288 k-points, spin-polarised): 8.4 min on 16 vCPUs (AMD EPYC)."]}}